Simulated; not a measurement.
{"material": "amorphous SiO₂/largely crystalline HfO₂ with an oxide layer of 75% Ta and 25% Lu", "family": "dipole layers between amorphous silica and largely crystalline hafnia", "design": {"dopant": "Lu", "codopant": "Ta", "share": 75}, "added_cations_1e14_per_cm2": {"Lu": 1.81, "Ta": 5.44}, "method": "Learned potentials made this structure. NEP89 quenched the two films, and PET-MAD relaxed them, and then, with every mass set to 25 u, melted the middle of the stack at 5000 K, held it at 3200 K for 4.5 ps, cooled it to 1400 K in 9 ps and then to 100 K, and relaxed it. r²SCAN at 500 eV (PAW, Γ point, dipole correction) then relaxed it for up to 12 steps, towards 0.12 eV/Å. Atoms tagged 0 stayed where the potentials put them, and those tagged 2 moved as one body. The undoped stacks' and crystalline oxides' values were calculated beforehand in the DFT code, with the same PAW files. A threshold shift is the vacuum step of a blank, which is the same stack with a layer of HfO₂, less this stack's.", "check_against_measurements": "This method missed its check: for six elements, differences between mean shifts were 0.32 V off, where 0.25 was allowed and predicting no change gives 0.44. That supports a large change's direction, and not its size. The other quantities are unchecked. No measured shift was compared for Lu.", "limits": "There is no silicon channel, gate metal or fixed charge, and the layer was put at the interface by hand. The potentials have no explicit long-range electrostatics. PET-MAD's energies favour large dipoles more than r²SCAN's do, so it probably exaggerates differences between layers. The slab's free faces can set its gap. The melt's height is fixed by an assumed volume for each oxide, which the added thickness mostly repeats.", "note": "This is one small glass. Its step scatters from glass to glass by 0.6 to 1.2 V, depending on the layer, so only the mean of many is a prediction. A state's shares are as the DFT code divides it among the atoms, and another division would give other shares.", "zero_of_the_shifts": "The blank only adds HfO₂ to HfO₂, which should shift nothing, yet its vacuum step lies 0.26 ± 0.05 V from that of the stack with no layer, for an unknown cause. So the zero of these shifts is unsure by about that much, and those from the blank were mostly more negative than the measured ones.", "threshold_shift_of_all_cells_V": {"mean": 0.035, "standard_error": 0.078, "cells": 127, "mean_from_the_stack_with_no_layer": 0.296}, "r2SCAN": {"vacuum_step_hafnia_less_silica_eV": -1.068, "slab_gap_eV": 3.916, "highest_filled_state_shares": {"Si": 0.0, "O": 0.94, "Hf": 0.05, "Lu": 0.0, "Ta": 0.0}, "lowest_empty_state_shares": {"Si": 0.0, "O": 0.34, "Hf": 0.14, "Lu": 0.01, "Ta": 0.51}, "threshold_shift_V": -0.716, "largest_force_left_eV_per_angstrom": 0.103, "dopants": {"Lu": {"effective_coordination_number": 5.47, "oxygen_bond_angstrom": 2.231, "share_of_its_oxygens_on_Si": 0.1, "share_of_its_oxygens_on_Hf": 0.5}, "Ta": {"effective_coordination_number": 5.02, "oxygen_bond_angstrom": 1.943, "share_of_its_oxygens_on_Si": 0.12, "share_of_its_oxygens_on_Hf": 0.62}}, "Si_O_Si_bridges": 46, "oxygens_on_one_Si": 4, "O_O_bonds": 0}, "structure_from_the_learned_potentials": {"cell_angstrom": [10.5, 10.5, 30.0], "elements": "Si Si Si O O Si O Si O O O O O Si O Si O Si O O O Si O O Si O O O O O Si Si Si O Si Si O Si O O O O Si O Si O O O O O Si Si O O O Si Si O O O Si O O Si O O O O O O O O O O Hf O Hf Hf Hf O O Hf O O O O O O Hf Hf O Hf Hf O O Hf Hf O O Hf Hf Hf O O O Hf O Hf O Hf Hf O O O O O Hf O O Hf O O O O O O O O O O Hf O O O O O Hf O O Hf O O O Hf O O O O O Lu Ta O O O O O Ta O Ta O Ta O O O Ta Lu O O Ta O", "tags": "01111111100001010101110111110010001100111110011111000000000100001001011121112222112112211221212212122121211122121112112211112121121122212122222111111111111111111111111111", "positions_angstrom": [[6.223, 4.49, 6.712], [6.209, 4.391, 9.785], [8.371, 2.472, 10.657], [4.27, 3.211, 12.363], [5.722, 7.852, 11.094], [0.867, 5.574, 11.137], [0.784, 5.084, 9.581], [8.9, 5.313, 13.254], [7.92, 6.64, 13.098], [4.187, 0.811, 6.062], [7.568, 8.087, 6.164], [6.368, 3.982, 8.24], [7.666, 4.291, 5.964], [4.23, 7.553, 11.566], [9.73, 7.758, 7.645], [4.556, 1.618, 12.154], [4.166, 2.169, 8.256], [7.291, 0.318, 12.232], [9.373, 4.705, 7.899], [8.449, 1.471, 11.989], [3.404, 0.775, 12.908], [2.703, 9.832, 12.733], [4.89, 8.663, 6.517], [8.082, 3.953, 13.226], [8.461, 8.066, 12.551], [6.995, 5.774, 10.052], [8.255, 7.884, 10.922], [6.863, 10.287, 10.794], [3.679, 10.112, 8.355], [10.27, 10.38, 7.372], [7.483, 0.144, 9.35], [9.988, 9.17, 8.386], [6.169, 7.696, 6.972], [6.127, 0.39, 8.537], [6.903, 7.38, 10.107], [3.809, 4.604, 11.609], [9.416, 6.224, 5.615], [9.2, 7.764, 6.11], [9.662, 3.344, 10.265], [2.192, 4.725, 11.607], [3.817, 8.639, 12.703], [10.124, 5.329, 12.144], [1.733, 8.448, 10.339], [8.571, 9.499, 9.063], [10.389, 3.931, 8.911], [3.251, 7.814, 10.262], [8.315, 1.506, 9.356], [6.95, 3.263, 10.693], [0.946, 7.201, 11.024], [9.955, 8.187, 13.224], [9.216, 4.729, 6.269], [3.746, 9.859, 6.735], [6.428, 7.874, 8.596], [5.076, 3.48, 6.107], [2.205, 9.547, 6.195], [0.645, 10.102, 6.039], [0.906, 2.618, 6.37], [0.977, 9.071, 9.006], [0.717, 1.18, 5.567], [4.633, 4.515, 10.194], [3.995, 2.358, 6.636], [5.842, 6.102, 6.674], [2.51, 2.918, 6.244], [4.596, 0.791, 9.018], [4.483, 1.11, 10.6], [0.59, 2.769, 7.99], [10.373, 3.712, 5.693], [1.834, 9.717, 11.361], [10.183, 8.895, 5.344], [5.543, 1.996, 15.68], [6.023, 1.188, 12.851], [4.226, 6.06, 12.224], [9.73, 4.632, 22.834], [0.546, 5.81, 16.928], [9.744, 4.953, 20.237], [2.18, 8.218, 16.277], [0.981, 0.496, 23.127], [6.23, 8.405, 24.224], [2.726, 3.158, 24.226], [6.23, 9.879, 22.835], [4.477, 5.92, 21.052], [9.826, 1.482, 20.215], [6.23, 1.906, 22.641], [0.311, 3.217, 20.553], [5.903, 8.668, 17.294], [4.478, 1.862, 24.599], [0.98, 1.867, 24.599], [4.578, 0.143, 21.092], [6.271, 1.754, 20.274], [9.73, 3.16, 24.226], [2.731, 9.882, 22.84], [9.797, 8.381, 20.738], [6.227, 3.157, 24.226], [8.012, 5.667, 21.023], [0.98, 7.115, 24.6], [9.733, 8.409, 24.228], [3.721, 8.644, 17.62], [2.73, 1.909, 22.641], [3.799, 4.588, 15.921], [4.48, 0.495, 23.126], [4.478, 5.743, 23.119], [6.046, 8.935, 20.597], [6.233, 7.155, 22.637], [9.241, 4.444, 18.4], [7.976, 1.862, 24.597], [0.536, 8.187, 17.995], [3.934, 0.055, 17.049], [2.659, 10.005, 20.441], [7.981, 7.112, 24.593], [0.979, 5.748, 23.123], [6.156, 4.939, 20.309], [0.976, 4.309, 24.653], [8.034, 0.862, 21.056], [7.408, 3.363, 20.247], [6.34, 10.339, 19.285], [4.478, 4.303, 24.647], [2.753, 3.096, 20.603], [2.825, 1.418, 19.509], [9.736, 1.911, 22.643], [2.731, 8.407, 24.226], [2.663, 4.663, 19.548], [0.518, 1.678, 18.433], [9.968, 6.942, 19.326], [0.885, 0.423, 21.049], [7.978, 4.304, 24.649], [4.776, 3.23, 20.703], [9.732, 9.881, 22.839], [6.366, 7.111, 19.437], [9.957, 9.525, 19.102], [6.229, 4.629, 22.834], [2.666, 6.574, 20.331], [1.468, 8.348, 20.661], [4.481, 7.11, 24.593], [2.729, 7.158, 22.639], [9.74, 7.161, 22.64], [4.416, 6.849, 16.806], [7.979, 5.744, 23.122], [0.935, 5.777, 21.089], [2.727, 4.631, 22.838], [7.98, 0.493, 23.126], [4.482, 9.552, 24.651], [7.978, 9.553, 24.652], [0.982, 9.557, 24.656], [2.539, 6.054, 16.317], [8.136, 0.844, 15.936], [9.352, 3.211, 16.062], [8.581, 1.481, 18.484], [1.686, 6.535, 14.513], [2.017, 9.704, 18.447], [6.231, 0.422, 17.177], [9.324, 5.155, 16.639], [7.974, 6.509, 16.953], [0.833, 0.854, 16.201], [6.717, 4.216, 16.055], [3.173, 2.613, 17.169], [10.151, 8.4, 16.176], [0.737, 8.138, 14.661], [5.646, 4.971, 18.302], [2.252, 1.11, 17.534], [1.716, 9.602, 13.982], [5.098, 3.457, 16.813], [4.022, 8.473, 19.741], [9.516, 5.525, 14.752], [2.322, 7.024, 18.362], [6.229, 6.788, 17.602], [7.404, 2.704, 14.764], [7.91, 8.655, 21.043], [5.699, 2.22, 18.284], [9.63, 1.543, 16.929], [7.75, 9.493, 13.048]]}, "structure_after_r2SCAN": {"cell_angstrom": [10.5, 10.5, 30.0], "elements": "Si Si Si O O Si O Si O O O O O Si O Si O Si O O O Si O O Si O O O O O Si Si Si O Si Si O Si O O O O Si O Si O O O O O Si Si O O O Si Si O O O Si O O Si O O O O O O O O O O Hf O Hf Hf Hf O O Hf O O O O O O Hf Hf O Hf Hf O O Hf Hf O O Hf Hf Hf O O O Hf O Hf O Hf Hf O O O O O Hf O O Hf O O O O O O O O O O Hf O O O O O Hf O O Hf O O O Hf O O O O O Lu Ta O O O O O Ta O Ta O Ta O O O Ta Lu O O Ta O", "tags": "01111111100001010101110111110010001100111110011111000000000100001001011121112222112112211221212212122121211122121112112211112121121122212122222111111111111111111111111111", "positions_angstrom": [[6.223, 4.49, 6.712], [6.188, 4.386, 9.783], [8.36, 2.48, 10.65], [4.257, 3.227, 12.352], [5.713, 7.869, 11.094], [0.861, 5.589, 11.123], [0.791, 5.083, 9.57], [8.844, 5.361, 13.171], [7.846, 6.673, 13.015], [4.187, 0.811, 6.062], [7.568, 8.087, 6.164], [6.368, 3.982, 8.24], [7.666, 4.291, 5.964], [4.22, 7.567, 11.56], [9.73, 7.758, 7.645], [4.536, 1.635, 12.144], [4.166, 2.169, 8.256], [7.273, 0.342, 12.223], [9.373, 4.705, 7.899], [8.438, 1.48, 11.982], [3.395, 0.789, 12.902], [2.684, 9.854, 12.704], [4.89, 8.663, 6.517], [8.024, 4.005, 13.091], [8.407, 8.096, 12.492], [6.969, 5.767, 10.059], [8.235, 7.902, 10.867], [6.857, 10.315, 10.783], [3.679, 10.112, 8.355], [10.27, 10.38, 7.372], [7.488, 0.152, 9.342], [9.988, 9.17, 8.386], [6.169, 7.696, 6.972], [6.127, 0.39, 8.537], [6.878, 7.373, 10.101], [3.794, 4.62, 11.597], [9.416, 6.224, 5.615], [9.2, 7.764, 6.11], [9.649, 3.354, 10.26], [2.18, 4.737, 11.604], [3.788, 8.65, 12.694], [10.1, 5.365, 12.105], [1.747, 8.455, 10.323], [8.571, 9.499, 9.063], [10.389, 3.931, 8.911], [3.261, 7.816, 10.242], [8.325, 1.512, 9.347], [6.92, 3.238, 10.668], [0.961, 7.212, 11.007], [9.908, 8.232, 13.107], [9.216, 4.729, 6.269], [3.746, 9.859, 6.735], [6.428, 7.874, 8.596], [5.076, 3.48, 6.107], [2.205, 9.547, 6.195], [0.645, 10.102, 6.039], [0.906, 2.618, 6.37], [0.977, 9.071, 9.006], [0.717, 1.18, 5.567], [4.612, 4.513, 10.18], [3.995, 2.358, 6.636], [5.842, 6.102, 6.674], [2.51, 2.918, 6.244], [4.596, 0.791, 9.018], [4.474, 1.119, 10.595], [0.59, 2.769, 7.99], [10.373, 3.712, 5.693], [1.857, 9.745, 11.31], [10.183, 8.895, 5.344], [5.38, 2.189, 15.561], [6.011, 1.229, 12.832], [4.222, 6.07, 12.206], [9.456, 4.864, 22.692], [0.257, 5.995, 16.879], [9.489, 5.228, 20.126], [1.977, 8.347, 16.2], [0.707, 0.729, 22.985], [5.956, 8.637, 24.082], [2.452, 3.39, 24.085], [5.956, 10.111, 22.693], [4.228, 6.14, 20.913], [9.539, 1.749, 20.022], [5.955, 2.138, 22.5], [0.055, 3.455, 20.398], [5.674, 8.896, 17.101], [4.204, 2.094, 24.458], [0.705, 2.099, 24.458], [4.298, 0.383, 20.958], [5.98, 1.937, 20.167], [9.455, 3.392, 24.085], [2.457, 10.114, 22.699], [9.552, 8.74, 20.624], [5.952, 3.389, 24.084], [7.726, 5.861, 20.89], [0.705, 7.347, 24.458], [9.458, 8.642, 24.086], [3.473, 8.868, 17.53], [2.456, 2.141, 22.499], [3.724, 4.827, 15.851], [4.205, 0.727, 22.984], [4.203, 5.975, 22.978], [5.79, 9.12, 20.519], [5.958, 7.387, 22.496], [8.96, 4.63, 18.328], [7.701, 2.094, 24.456], [0.261, 8.369, 17.874], [3.72, 0.282, 16.974], [2.375, 10.243, 20.306], [7.706, 7.344, 24.451], [0.704, 5.98, 22.982], [5.899, 5.109, 20.182], [0.701, 4.541, 24.511], [7.78, 1.07, 20.912], [7.127, 3.531, 20.126], [6.073, 10.508, 19.189], [4.204, 4.535, 24.506], [2.464, 3.374, 20.457], [2.54, 1.665, 19.406], [9.461, 2.143, 22.501], [2.456, 8.639, 24.084], [2.444, 4.91, 19.348], [0.266, 1.883, 18.277], [9.703, 7.194, 19.282], [0.544, 0.614, 20.889], [7.704, 4.536, 24.507], [4.495, 3.442, 20.574], [9.458, 10.114, 22.698], [6.119, 7.368, 19.32], [9.674, 9.739, 18.905], [5.954, 4.861, 22.692], [2.422, 6.818, 20.216], [1.204, 8.582, 20.557], [4.207, 7.342, 24.451], [2.454, 7.391, 22.498], [9.466, 7.393, 22.499], [4.158, 7.029, 16.876], [7.704, 5.976, 22.98], [0.724, 5.966, 20.957], [2.452, 4.863, 22.696], [7.705, 0.725, 22.985], [4.207, 9.784, 24.509], [7.704, 9.786, 24.51], [0.708, 9.789, 24.515], [2.316, 6.165, 16.347], [7.948, 0.957, 15.739], [9.202, 3.321, 15.976], [8.307, 1.608, 18.282], [1.55, 6.596, 14.509], [1.764, 9.923, 18.321], [6.084, 0.614, 17.087], [9.037, 5.275, 16.549], [7.757, 6.705, 16.818], [0.691, 1.025, 16.066], [6.696, 4.334, 15.982], [2.985, 2.858, 17.048], [9.956, 8.607, 16.033], [0.626, 8.224, 14.603], [5.516, 5.172, 18.158], [2.068, 1.351, 17.418], [1.645, 9.654, 13.909], [4.985, 3.661, 16.704], [3.745, 8.69, 19.642], [9.399, 5.606, 14.678], [2.022, 7.255, 18.286], [6.022, 7.045, 17.499], [7.268, 2.801, 14.637], [7.652, 8.877, 20.962], [5.466, 2.414, 18.178], [9.444, 1.63, 16.763], [7.679, 9.496, 13.022]]}, "run_times": ["melt and quench of 2 cells with the learned potential PET-MAD, 64 runs (170 atoms): 3,289 to 6,056 s each on 4 vCPUs (AMD EPYC, Intel Xeon).", "r²SCAN relaxation, 127 runs (170 atoms): 133 to 1,243 s each on 16 vCPUs (AMD EPYC, Intel Xeon).", "HSE06 single point, 4 runs (170 atoms): 658 to 1,104 s each on 16 vCPUs (AMD EPYC, Intel Xeon)."]}